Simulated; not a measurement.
{"formula": "Ni3CrSe4", "space_group": "P-43m", "property": "plasma frequency and Fermi velocity", "method": {"name": "r²SCAN", "program": "Our DFT code and BoltzTraP2 26.3.1", "known_error": "In our tests on 28 metals, its plasma frequencies missed the measured ones by 13% in the median and were mostly too high, most of all in the magnets Fe and FeSn, at 1.7 and 2.6 times the measured."}, "notes": ["BoltzTraP2 interpolated the bands from 175 irreducible k-points. The sums over the Fermi surface are at 300 K, without spin–orbit coupling, averaged over magnetic domains. The plasma frequency is Drude's, unscreened. All electrons are taken to have one mean free path λ, which isn't calculated. Correlations that make electrons heavier are left out.", "These are the figures of the magnetic order that is given, and can change much with that order.", "The remaining notes are on the crystal's structure and ground state.", "Without a U, r²SCAN can turn an insulating sulfide or selenide with moments into a metal, as r²SCAN did GaV₄S₈ in our tests, though most such metals had no gap in HSE06 either.", "r²SCAN can give a metal moments that are too large, or that the real one lacks, and can choose the wrong order."], "values": {"plasma_frequency_eV": 1.59, "rms_fermi_velocity_1e5_m_per_s": 1.62, "resistivity_times_mean_free_path_1e-16_ohm_m2": 34.7}, "structure": {"cell": {"a": 5.392}, "sites": [["Ni", "3c", 0, 0.5, 0.5], ["Cr", "1b", 0.5, 0.5, 0.5], ["Se", "4e", 0.2511, 0.2511, 0.2511]], "relaxed_in": "r²SCAN", "starting_structure": "a calculated one from the Open Quantum Materials Database"}, "ground_state": {"method": "r²SCAN", "program": "our DFT code", "energy_above_hull_meV_per_atom": 89, "magnetic_order": "antiferromagnetic"}, "repeats": [{"of": "a sum over the Fermi surface", "report": ["Fermi surface at 300 K, on the structure that our DFT code relaxed, by BoltzTraP2 on VASP's bands in r²SCAN without spin–orbit coupling, averaged over magnetic domains.", "The plasma frequency is 1.58 eV in all directions. The root-mean-square velocity is 1.62 × 10⁵ m/s. On its own k-mesh and at 300 K, this sum has 0.71 states per eV and atom at the Fermi level.", "With one mean free path for all electrons, the resistivity times that path is 34.9 × 10⁻¹⁶ Ω m² in all directions.", "Each run chooses its own uniform k-mesh, which here has 1,728 points, so part of any difference from another run may be the mesh's."], "run_times": {"this_calculation": ["BoltzTraP2, band interpolation and Boltzmann transport, 3 runs (16 atoms, 12 bands): from 4 s (32 irreducible k-points) to 5 s (175 irreducible k-points) on 4 vCPUs (AMD EPYC), summing to 14 s."]}}], "notes_on_the_results": {"notes": ["On their own k-mesh, these sums have 0.71 states per eV and atom at the Fermi level."]}, "run_times": {"this_property": ["Our DFT code, r²SCAN single point with band energies, 5 runs (16 atoms, 432 k-points, spin-polarised): from 61 s (bands at 32 k-points) to 2.5 min (bands at 320 k-points) on 16 vCPUs (AMD EPYC), summing to 8.5 min.", "BoltzTraP2, band interpolation and Boltzmann transport, 3 runs (16 atoms, 12 bands): from 3 s (175 irreducible k-points) to 5 s (75 irreducible k-points) on 4 vCPUs (AMD EPYC), summing to 12 s.", "Together these used 2.3 vCPU-hours."]}}